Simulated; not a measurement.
{"formula": "Cs2RbTlO3", "space_group": "C2/m", "property": "relaxed structure and formation energy", "method": {"name": "r²SCAN+rVV10", "program": "dft"}, "notes": ["A learned potential took the relaxation's first steps, and DFT finished it. No distortion of lower symmetry was looked for, except any that an order of spins or orbitals brings, so the crystal may be unstable against one.", "The values with spin–orbit coupling rest on a further run, with no atom moved. All the others leave it out.", "The hull is built from a list of measured and predicted phases of these elements, in the same method. Most of those were relaxed by a learned potential and then loosely by DFT, which in a few left the potential's cell as it was.", "Without spin–orbit coupling, which lowers free atoms of Tl, Pb, Bi and Po, the cohesive energy is too high.", "A label such as Cs1 counts that element's sites, in the structure's order.", "The formation energy is relative to bcc Cs, bcc Rb, hcp Tl and O₂ molecules.", "Our list of phases has no other structure of this formula, so none was compared.", "The gap in r²SCAN+rVV10 is typically 20 to 30% too narrow, by our tests."], "structure": {"cell": {"a": 8.043, "b": 12.088, "c": 7.105, "beta": 101.2}, "sites": [["Cs", "4g", 0, 0.1898, 0], ["Cs", "4i", 0.3695, 0, 0.167], ["Rb", "4h", 0, 0.2477, 0.5], ["Tl", "4i", 0.1874, 0, 0.6421], ["O", "4i", 0.0827, 0, 0.327], ["O", "8j", 0.1911, 0.3521, 0.2436]], "relaxed_in": "r²SCAN+rVV10", "before_relaxation": {"source": "a calculated one, made by putting other elements into a structure from the Materials Project or the Crystallography Open Database and relaxing it with the learned potential PET-OMat", "space_group": "C2/m", "cell": {"a": 8.132, "b": 12.486, "c": 7.38, "beta": 101.18}, "sites": [["Cs", "4g", 0, 0.196, 0], ["Cs", "4i", 0.37, 0, 0.1671], ["Rb", "4h", 0, 0.2461, 0.5], ["Tl", "4i", 0.1857, 0, 0.644], ["O", "4i", 0.0872, 0, 0.3325], ["O", "8j", 0.1895, 0.3545, 0.245]]}}, "values": {"formation_energy_eV_per_atom": -1.263, "energy_above_hull_meV_per_atom": 14, "cohesive_energy_eV_per_atom": 3.16, "band_gap_eV": 2.07, "gap_is_direct": false, "least_direct_gap_eV": 2.15, "density_g_per_cm3": 5.92, "volume_Å3_per_atom": 24.2, "magnetic_order": "none", "formation_energy_with_spin_orbit_eV_per_atom": -1.258, "band_gap_with_spin_orbit_eV": 2.06, "least_direct_gap_with_spin_orbit_eV": 2.15, "dimensions_of_bonding": 3, "is_polar": false, "nearest_neighbours_Å": {"Tl–O": 2.12, "Cs–O": 2.76, "Rb–O": 2.89}, "neighbours": {"Cs1": "6 O (2 at 2.86, 2 at 3.24 and 2 at 3.33 Å, the nearest two 93° apart)", "Cs2": "5 O (1 at 2.76, 2 at 3.10 and 2 at 3.37 Å) [distorted CsO₅ square pyramid]", "Rb": "6 O (2 at 2.89, 2 at 3.03 and 2 at 3.35 Å)", "Tl": "4 O (2 at 2.12 and 2 at 2.23 Å) [TlO₄, with angles of 85, 110, 115 and 116°]", "O1": "2 Tl at 2.23 Å (95° apart), 3 Cs (1 at 2.76 and 2 at 3.24 Å) and 2 Rb at 3.35 Å", "O2": "1 Tl at 2.12 Å, 4 Cs at 2.86 to 3.37 Å and 2 Rb at 2.89 and 3.03 Å"}, "shortest_distances_of_other_pairs_Å": {"Tl–Tl": 3.29, "Rb–Tl": 3.42, "Cs–Cs": 3.46, "Cs–Tl": 3.56, "Cs–Rb": 3.62}, "lowest_mixture_of_other_formulas": [{"formula": "Cs3TlO3", "space_group": "P2_1/c", "share_of_atoms": 0.667, "formation_energy_eV_per_atom": -1.287, "structure_is_from": "the Materials Project"}, {"formula": "Rb3TlO3", "space_group": "P2_1/c", "share_of_atoms": 0.333, "formation_energy_eV_per_atom": -1.256, "structure_is_from": "the Materials Project"}], "energy_above_that_mixture_meV_per_atom": 14}, "notes_on_the_results": {"notes": ["Through its 4 O, Tl shares an edge with 1 Tl. That count leaves out Cs and Rb.", "No moments survive from a start with parallel spins.", "The band gap is indirect, from the zone-boundary point k = (0, 1, 0) to Γ. The least direct gap lies at Γ. Here k is in the reciprocal axes of the conventional cell."], "on_the_method": {"known_error": "On compounds with a large volume per atom in our tests, it missed measured formation enthalpies by 0.06 eV per atom and volumes by 1.7% on average. Its competing phases and elements may have used any of our builds. Put on one zero, their energies agreed within 0.13 meV per atom in nine of ten, but about one magnetic run in fifty ended in another state."}}, "run_times": {"relaxation_and_ground_state": ["The learned potential PET-MAD, first guess at the structure, which DFT may not use (14 atoms): 10 s on 4 vCPUs (Intel Xeon).", "r²SCAN+rVV10 single point, 2 runs (14 atoms): 6 s (3×3×3 k-mesh) and 14 s (30 k-points, spin-polarised) on 4 vCPUs (AMD EPYC).", "r²SCAN+rVV10 single point (14 atoms, 120 k-points): 8 s on 16 vCPUs (Intel Xeon).", "r²SCAN+rVV10 relaxation (14 atoms, 30 k-points, 6 steps): 5 s on 16 vCPUs (AMD EPYC).", "r²SCAN+rVV10 single point with band energies, 2 runs (14 atoms, 30 k-points): 7 s (bands at 77 k-points) and 7 s (bands at 32 k-points) on 16 vCPUs.", "r²SCAN+rVV10+SOC single point with band energies (14 atoms, 3×3×3 k-mesh, bands at 11 k-points): 16 s on 16 vCPUs (Intel Xeon).", "Together these used 13 vCPU-minutes."]}}